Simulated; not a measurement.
{"material": "amorphous Hf₆₇Al₂₂Ti₁₁ oxide", "nominal_atomic_percent": {"Al": 7.61, "Hf": 23.18, "O": 65.4, "Ti": 3.81}, "how_its_cells_were_made": "The learned potential PET-MAD-S 1.6 cooled 6 melts of about 103 atoms (starting temperature 4100 to 4400 K) at 89 to 97 K/ps, with its pressure corrected to DFT's, to 45% of their starting temperature, and then to 300 K in a few ps. VASP, in r²SCAN+rVV10 without spin, then relaxed each glass's atoms and volume at 0 K. Springs kept the hot anions from pairing. So fast a quench leaves more disorder than a real glass has, and the composition may really crystallise or unmix.", "cell": "Number 5 of 6. One cell's values scatter about the glass's.", "atoms_in_the_cell": {"Al": 8, "Hf": 24, "O": 68, "Ti": 4}, "structure": {"method": "A learned potential's quench, last relaxed in r²SCAN+rVV10 by our DFT code.", "cubic_cell_side_angstrom": 10.846, "positions_angstrom": {"Al": [[0.13, 6.92, 2.4], [1.72, 5.25, 9.44], [2.55, 2.04, 9.07], [5.89, 0.36, 7.22], [8.54, 0.98, 7.81], [2.26, 2.18, 5.89], [10.08, 9.8, 6.48], [7.65, 8.59, 7.9]], "Hf": [[4.88, 10.42, 10.45], [1.21, 9.9, 4.3], [3.4, 5.85, 3.53], [3.01, 8.44, 1.36], [7.38, 5.0, 4.41], [5.71, 5.5, 1.59], [10.71, 10.4, 9.53], [8.09, 0.98, 0.59], [9.14, 4.4, 1.56], [4.26, 10.61, 3.85], [10.74, 4.43, 4.67], [9.49, 9.7, 2.29], [1.36, 0.75, 1.05], [7.35, 7.87, 0.16], [1.62, 3.91, 1.72], [5.0, 7.31, 8.79], [1.98, 8.17, 9.22], [10.51, 2.96, 9.59], [9.73, 1.59, 4.09], [2.02, 7.24, 6.28], [9.59, 7.45, 5.01], [10.15, 6.79, 10.31], [4.45, 2.33, 1.43], [3.15, 10.29, 6.97]], "O": [[6.55, 3.99, 5.88], [8.49, 5.93, 0.39], [4.62, 10.71, 8.38], [2.52, 2.09, 2.13], [5.49, 4.96, 8.19], [7.62, 6.85, 5.07], [3.42, 8.19, 7.65], [4.2, 6.87, 1.85], [0.6, 2.69, 5.42], [10.2, 10.65, 4.97], [1.42, 6.81, 10.63], [1.35, 6.53, 8.03], [4.09, 4.22, 2.41], [8.58, 1.5, 5.98], [6.25, 7.72, 7.4], [2.82, 9.03, 5.3], [10.75, 8.42, 3.48], [8.57, 0.83, 2.63], [5.35, 8.97, 3.97], [6.17, 8.96, 9.77], [7.91, 9.69, 0.96], [4.9, 0.07, 5.82], [0.98, 1.22, 9.67], [3.37, 1.2, 10.69], [0.47, 8.7, 5.95], [4.13, 2.95, 8.79], [1.91, 7.13, 2.68], [6.89, 7.23, 2.03], [0.32, 0.36, 2.86], [8.71, 3.35, 4.47], [10.12, 0.13, 7.68], [1.63, 9.91, 8.27], [2.46, 0.62, 5.0], [3.36, 6.16, 5.44], [10.74, 8.45, 9.3], [5.47, 3.82, 0.34], [0.42, 6.27, 5.37], [9.13, 4.89, 6.12], [10.49, 3.28, 2.9], [1.5, 3.51, 8.77], [3.72, 3.2, 6.02], [5.81, 6.41, 10.53], [4.56, 9.77, 1.45], [8.81, 2.9, 0.28], [5.05, 1.33, 2.98], [8.43, 7.72, 9.31], [10.63, 4.94, 9.67], [5.63, 5.91, 3.77], [9.08, 2.75, 8.11], [0.11, 5.41, 1.39], [3.75, 8.49, 10.22], [6.41, 2.04, 7.46], [2.55, 9.93, 2.76], [7.39, 10.39, 7.61], [2.48, 1.34, 7.43], [7.32, 4.42, 2.43], [1.73, 4.66, 3.63], [1.63, 9.68, 0.22], [9.59, 5.92, 3.45], [8.93, 8.5, 6.66], [0.51, 2.67, 0.63], [8.78, 0.64, 9.59], [6.08, 1.07, 0.33], [10.01, 7.94, 1.2], [2.74, 4.31, 0.04], [3.44, 5.94, 9.17], [8.29, 8.82, 3.73], [10.19, 0.05, 0.64]], "Ti": [[6.68, 7.86, 3.74], [5.13, 3.44, 7.12], [8.25, 3.27, 6.47], [4.5, 4.49, 9.73]]}}, "density": {"method": "The volume that VASP's r²SCAN+rVV10 gave after the learned potential's quench.", "known_error": "It was 4% from the measured density (root mean square) in 45 oxide glasses and dense films.", "g_per_cm3": 7.52}, "thermal_conductivity": {"method": "Calculated by the harmonic theory of Allen and Feldman, in r²SCAN+rVV10 without spin, by our plane-wave PAW DFT code. That relaxed the cell's atoms again at its volume, to 0.003 eV/Å, and found its force constants by perturbation theory, at 500 eV and Γ. They were interpolated to 4×4×4 wavevectors, with the long-ranged forces of the Born charges. A mode's diffusivity sums its couplings to the others by the heat flux, and we gave that sum's delta function a Gaussian's standard deviation of 1.2 meV, which is four spacings of the lower half of the modes. The modes have Bose–Einstein statistics, and the structure is frozen at every temperature. Anharmonicity, the long free paths of sound waves, any electrons' heat and a film's interfaces are left out.", "known_error": "It usually reads low, and it failed its check on films. For about 55 bulk oxide glasses at room temperature, it gave a median 0.8 of the measured value, and 0.65 to 1.1 for eight in ten. About a quarter of those were measured as diffusivities, which we multiplied by our own heat capacities. For 19 oxide and nitride films the median was 0.8 too, but that range was 0.5 to 1.6, and it predicted the changes between one laboratory's films no better than assuming none. In–Zn and In–Ga–Zn oxides read 0.45 to 0.75, and no oxide of Hf or Zr could be checked. Other temperatures are nearly unchecked, and the cold values can be much lower still, as Si₃N₄'s was at 100 K.", "at_300_k_w_per_m_k": 0.83, "along_x_y_and_z_at_300_k_w_per_m_k": [0.814, 0.87, 0.806], "by_temperature_w_per_m_k": {"100 K": 0.381, "150 K": 0.54, "200 K": 0.665, "250 K": 0.76, "300 K": 0.83, "400 K": 0.919, "500 K": 0.971, "600 K": 1.0}}, "dielectric_response": {"method": "Perturbation theory in r²SCAN+rVV10 by our DFT code, on a shifted 2×2×2 mesh, with the ions' part from the harmonic modes at Γ. One soft mode can dominate that part in a cell.", "known_error": "These weren't themselves checked against measurements. In 356 oxide cells both constants were a median 2% above those of a method in VASP, whose static constant erred by about 25% against measured oxides. That one was 1.6 to 1.8 times too high for five of nine films with much La or Zr, and only 0.4 to 0.6 of the four highest measured constants, those of Nb₂O₅, SrTa₂O₆, LaLuO₃ and a bismuth borate.", "electronic_dielectric_constant": 4.05, "static_dielectric_constant": 17.5, "mean_born_charges_e": {"Al": 3.08, "Hf": 4.84, "O": -2.33, "Ti": 4.42}}, "run_times": ["r²SCAN+rVV10 relaxation, perturbation theory with a field and Allen–Feldman sums in our DFT code (104 atoms): 802 s on 16 vCPUs (AMD EPYC)."]}